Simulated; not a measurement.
{"formula": "C10H16B2N2O2", "space_group": "C2/c", "property": "electric field gradients and quadrupole couplings", "method": {"name": "r²SCAN+rVV10", "program": "dft", "known_error": "In our tests on 74 crystals, 83 quadrupole couplings of various elements lay typically 10% from the measured ones, and within 25% four times in five, though small ones can be far off."}, "notes": ["The gradients are for atoms at rest. Vzz is the tensor's principal value of largest size. A coupling is the size of eQVzz/h, for the isotope's tabulated quadrupole moment Q (Stone, IAEA, INDC(NDS)-0833, 2021). A site's number counts its element's sites in the structure's order.", "Our tests had no ²H, and no ¹⁴N in a molecule. Where water or a CH₃, NH₃ or NH₄ group turns, a measured coupling is an average, and can be far smaller.", "The remaining notes are on the crystal's structure and ground state.", "In a crystal of molecules, the gap in r²SCAN+rVV10 was typically 35 to 45% narrower than by G₀W₀ in our tests."], "caution": "Some of these results are doubtful; see the notes after them.", "values": {"sites": {"C1": {"Vzz_1e21_V_per_m2": 2.5, "asymmetry": 0.14}, "C2": {"Vzz_1e21_V_per_m2": -3.03, "asymmetry": 0.51}, "C3": {"Vzz_1e21_V_per_m2": 2.14, "asymmetry": 0.38}, "C4": {"Vzz_1e21_V_per_m2": 2.58, "asymmetry": 0.22}, "C5": {"Vzz_1e21_V_per_m2": 2.58, "asymmetry": 0.23}, "H1": {"Vzz_1e21_V_per_m2": 2.93, "asymmetry": 0.07, "isotope": "2H", "quadrupole_coupling_size_MHz": 0.203, "highest_NQR_line_MHz": 0.156}, "H2": {"Vzz_1e21_V_per_m2": 2.78, "asymmetry": 0.06, "isotope": "2H", "quadrupole_coupling_size_MHz": 0.192, "highest_NQR_line_MHz": 0.147}, "H3": {"Vzz_1e21_V_per_m2": 2.69, "asymmetry": 0.06, "isotope": "2H", "quadrupole_coupling_size_MHz": 0.186, "highest_NQR_line_MHz": 0.142}, "H4": {"Vzz_1e21_V_per_m2": 2.89, "asymmetry": 0.06, "isotope": "2H", "quadrupole_coupling_size_MHz": 0.199, "highest_NQR_line_MHz": 0.153}, "H5": {"Vzz_1e21_V_per_m2": 2.7, "asymmetry": 0.06, "isotope": "2H", "quadrupole_coupling_size_MHz": 0.186, "highest_NQR_line_MHz": 0.143}, "H6": {"Vzz_1e21_V_per_m2": 2.8, "asymmetry": 0.06, "isotope": "2H", "quadrupole_coupling_size_MHz": 0.194, "highest_NQR_line_MHz": 0.148}, "H7": {"Vzz_1e21_V_per_m2": 2.66, "asymmetry": 0.07, "isotope": "2H", "quadrupole_coupling_size_MHz": 0.184, "highest_NQR_line_MHz": 0.141}, "H8": {"Vzz_1e21_V_per_m2": 2.68, "asymmetry": 0.06, "isotope": "2H", "quadrupole_coupling_size_MHz": 0.185, "highest_NQR_line_MHz": 0.142}, "B": {"Vzz_1e21_V_per_m2": 2.72, "asymmetry": 0.83, "Vzz_axis": "at 88° to its shortest bond (to N)", "isotope": "11B", "quadrupole_coupling_size_MHz": 2.67, "highest_NQR_line_MHz": 1.48}, "O": {"Vzz_1e21_V_per_m2": 14.3, "asymmetry": 0.1, "isotope": "17O", "quadrupole_coupling_size_MHz": 8.88, "highest_NQR_line_MHz": 2.66}, "N": {"Vzz_1e21_V_per_m2": -7.17, "asymmetry": 0.69, "isotope": "14N", "quadrupole_coupling_size_MHz": 3.54, "highest_NQR_line_MHz": 3.27}}}, "structure": {"cell": {"a": 11.562, "b": 11.056, "c": 8.661, "beta": 91.4}, "sites": [["C", "8f", 0.0346, 0.0467, 0.1856], ["C", "8f", 0.0361, 0.2657, 0.1856], ["C", "8f", 0.0695, 0.1557, 0.1221], ["C", "8f", 0.1349, 0.3064, 0.7163], ["C", "8f", 0.215, 0.4371, 0.5236], ["H", "8f", 0.0618, 0.0376, 0.6341], ["H", "8f", 0.0845, 0.3062, 0.8206], ["H", "8f", 0.1026, 0.2357, 0.6374], ["H", "8f", 0.1249, 0.158, 0.0228], ["H", "8f", 0.1996, 0.3685, 0.4339], ["H", "8f", 0.2088, 0.4739, 0.9706], ["H", "8f", 0.1971, 0.0762, 0.429], ["H", "8f", 0.2246, 0.2842, 0.7486], ["B", "8f", 0.0555, 0.483, 0.1876], ["O", "8f", 0.0785, 0.3685, 0.1229], ["N", "8f", 0.1307, 0.4244, 0.6439]], "relaxed_in": "r²SCAN+rVV10", "starting_structure": "a measured one from the Crystallography Open Database"}, "ground_state": {"method": "r²SCAN+rVV10", "program": "dft", "energy_above_hull_meV_per_atom": 231, "magnetic_order": "none"}, "notes_on_the_results": {"notes": ["By Löwdin's projections, B's p orbital along the axis of Vzz holds 0.52 electrons, and the two across it 0.74 each on average. These counts move charge from anions to cations, so they compare only between sites with like neighbours, and to about 0.03 electron. In our tests such counts followed large changes of a gradient, but not always those of about 10%.", "Where the asymmetry is near 1, Vzz's sign and axis say little.", "The remaining notes are on the crystal's structure and ground state.", "Its volume ends 6% smaller than in the measured structure from which it began. The calculation leaves out thermal and zero-point expansion."]}, "run_times": {"this_property": ["r²SCAN+rVV10 single point with electric field gradients (64 atoms, 100 k-points): 15 s on 16 vCPUs (AMD EPYC).", "r²SCAN+rVV10 single point (64 atoms, 100 k-points): 29 s on 16 vCPUs (Intel Xeon).", "Together these used 12 vCPU-minutes."]}}